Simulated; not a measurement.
{"material": "amorphous SiO₂/largely crystalline HfO₂ with an oxide layer of 75% Dy and 25% Ba", "family": "dipole layers between amorphous silica and largely crystalline hafnia", "design": {"dopant": "Dy", "codopant": "Ba", "share": 25}, "added_cations_1e14_per_cm2": {"Ba": 1.81, "Dy": 5.44}, "method": "Learned potentials made this structure. NEP89 quenched the two films, and PET-MAD relaxed them, and then, with every mass set to 25 u, melted the middle of the stack at 5000 K, held it at 3200 K for 4.5 ps, cooled it to 1400 K in 9 ps and then to 100 K, and relaxed it. r²SCAN in our DFT code at 500 eV (PAW, Γ point, dipole correction) then relaxed it for up to 12 steps, towards 0.12 eV/Å. Atoms tagged 0 stayed where the potentials put them, and those tagged 2 moved as one body. The undoped stacks' and crystalline oxides' values were calculated beforehand in our DFT code, with the same PAW files. A threshold shift is the vacuum step of a blank, which is the same stack with a layer of HfO₂, less this stack's. The learned potential is poor for open 4f shells, so it melted Y in place of Dy, and only the DFT relaxation tells the two apart. There Dy is trivalent, with its 4f electrons held in the core, so their levels are left out of the gap.", "check_against_measurements": "This method missed its check: for six elements, differences between mean shifts were 0.32 V off, where 0.25 was allowed and predicting no change gives 0.44. That supports a large change's direction, and not its size. The other quantities are unchecked. No measured shift was compared for Ba. Measured with Dy alone, in other stacks: about −0.25 V from a 1 nm cap, of which an unknown share reached the interface (Van Elshocht et al., Journal of Vacuum Science and Technology B 27, 209, 2009).", "limits": "There is no silicon channel, gate metal or fixed charge, and the layer was put at the interface by hand. The potentials have no explicit long-range electrostatics. PET-MAD's energies favour large dipoles more than r²SCAN's do, so it probably exaggerates differences between layers. The slab's free faces can set its gap. The melt's height is fixed by an assumed volume for each oxide, which the added thickness mostly repeats.", "note": "This is one small glass. Its step scatters from glass to glass by 0.6 to 1.2 V, depending on the layer, so only the mean of many is a prediction. A state's shares are as our DFT code divides it among the atoms, and another division would give other shares.", "caution": "Some of these results are doubtful; see the notes after them.", "zero_of_the_shifts": "The blank only adds HfO₂ to HfO₂, which should shift nothing, yet its vacuum step lies 0.26 ± 0.05 V from that of the stack with no layer, for an unknown cause. So the zero of these shifts is unsure by about that much, and those from the blank were mostly more negative than the measured ones.", "threshold_shift_of_all_cells_V": {"mean": -0.667, "standard_error": 0.075, "cells": 128, "mean_from_the_stack_with_no_layer": -0.402}, "r2SCAN": {"vacuum_step_hafnia_less_silica_eV": -0.362, "slab_gap_eV": 3.995, "highest_filled_state_shares": {"O": 0.94, "Si": 0.0, "Hf": 0.06, "Dy": 0.0, "Ba": 0.0}, "lowest_empty_state_shares": {"O": 0.45, "Si": 0.0, "Hf": 0.54, "Dy": 0.0, "Ba": 0.01}, "threshold_shift_V": -1.544, "largest_force_left_eV_per_angstrom": 0.08, "dopants": {"Ba": {"effective_coordination_number": 5.92, "oxygen_bond_angstrom": 2.855, "share_of_its_oxygens_on_Si": 0.85, "share_of_its_oxygens_on_Hf": 0.23}, "Dy": {"effective_coordination_number": 5.4, "oxygen_bond_angstrom": 2.267, "share_of_its_oxygens_on_Si": 0.69, "share_of_its_oxygens_on_Hf": 0.38}}, "Si_O_Si_bridges": 40, "oxygens_on_one_Si": 17, "O_O_bonds": 0}, "structure_from_the_learned_potentials": {"cell_angstrom": [10.5, 10.5, 30.0], "elements": "O O O O O Si O Si O O O O Si O Si O Si O Si O O O O Si O Si Si Si O Si O O O Si O Si Si O Si Si O O Si O O Si O Si O O O O O O O Si Si O O O O Si O O O O O O Si O O Si O Hf O O O O Hf Hf O O Hf O O Hf O O Hf O Hf O O O O O Hf O Hf O O O O O O O Hf O O O Hf Hf Hf O O Hf O Hf Hf O O O Hf Hf Hf O O O O O O Hf Hf Hf O O Hf O O O O O O Hf O Dy O O O Dy O O Ba O O O Dy O Ba Dy Dy Dy O", "tags": "0001011101010110011000000001011011100000001011011100110001011111101111011222212112112211212122221211222212212112211212122211112221121112111112121111111111111111111", "positions_angstrom": [[1.98, 3.914, 8.237], [7.871, 2.614, 8.355], [5.545, 5.747, 6.859], [5.431, 8.309, 10.8], [4.013, 0.08, 6.278], [2.71, 0.926, 12.636], [4.258, 6.443, 9.624], [8.702, 5.944, 15.008], [9.98, 6.447, 5.477], [8.657, 2.728, 13.785], [4.756, 4.007, 8.626], [6.572, 0.833, 11.774], [0.583, 4.335, 8.966], [7.397, 9.666, 9.815], [5.468, 7.051, 13.237], [0.914, 9.46, 9.216], [7.845, 2.907, 6.74], [2.187, 0.675, 11.101], [2.29, 10.22, 9.785], [8.814, 4.104, 6.218], [8.344, 1.584, 5.904], [6.611, 7.559, 8.536], [1.002, 4.284, 5.823], [5.262, 9.753, 6.895], [1.362, 9.98, 6.702], [8.335, 0.04, 6.426], [10.143, 5.045, 6.317], [1.347, 0.285, 15.148], [5.351, 8.254, 6.271], [5.61, 5.247, 15.677], [1.05, 9.321, 15.803], [2.798, 0.661, 8.53], [9.725, 5.624, 16.189], [5.8, 1.284, 13.141], [8.614, 7.558, 15.135], [9.176, 7.733, 6.115], [5.084, 4.227, 7.057], [10.095, 8.07, 7.412], [2.203, 3.553, 6.649], [0.196, 9.522, 7.767], [6.27, 3.27, 6.489], [4.989, 9.603, 8.482], [1.852, 5.525, 11.26], [9.394, 0.018, 7.682], [8.799, 1.27, 10.508], [4.493, 4.881, 9.977], [2.123, 1.965, 6.344], [3.811, 7.6, 10.774], [8.506, 9.547, 12.146], [5.458, 4.562, 11.229], [6.756, 10.362, 6.766], [8.835, 9.25, 5.498], [5.538, 8.347, 14.193], [6.932, 6.669, 12.648], [10.26, 2.956, 9.139], [2.582, 0.539, 6.931], [6.294, 7.138, 6.988], [2.16, 7.038, 10.924], [7.734, 7.048, 6.308], [4.805, 3.875, 15.859], [8.349, 3.893, 10.744], [7.853, 0.099, 11.102], [4.996, 5.742, 14.194], [4.129, 6.977, 12.31], [3.24, 9.045, 10.25], [10.331, 5.324, 7.92], [3.043, 4.478, 10.734], [0.535, 5.13, 10.378], [8.758, 2.707, 9.729], [9.605, 4.709, 18.848], [3.7, 4.014, 6.24], [6.05, 8.827, 9.438], [3.908, 5.259, 19.583], [1.827, 7.314, 22.995], [5.324, 0.631, 24.523], [0.076, 0.944, 22.697], [5.323, 3.438, 24.461], [0.459, 7.5, 18.664], [8.827, 2.064, 22.99], [1.75, 0.948, 19.077], [2.591, 0.941, 15.978], [1.824, 0.631, 24.518], [3.295, 3.57, 20.448], [6.696, 0.751, 14.407], [5.328, 8.691, 24.469], [5.328, 7.315, 23.0], [6.914, 7.825, 18.653], [1.853, 9.968, 20.603], [3.577, 9.98, 24.095], [1.96, 7.499, 20.861], [0.078, 9.982, 24.093], [5.256, 6.338, 16.811], [3.576, 0.946, 22.703], [8.827, 5.879, 24.52], [5.322, 5.878, 24.523], [7.08, 8.723, 22.518], [5.539, 6.358, 18.861], [0.076, 6.198, 22.701], [8.578, 1.582, 15.416], [8.846, 9.586, 20.325], [1.825, 5.878, 24.516], [3.576, 6.198, 22.7], [1.823, 3.438, 24.456], [7.076, 6.199, 22.708], [1.916, 5.07, 17.575], [3.57, 3.468, 22.506], [0.074, 4.727, 24.085], [5.046, 2.405, 20.857], [0.076, 8.718, 22.515], [1.436, 4.832, 20.421], [2.099, 6.309, 19.109], [3.572, 4.728, 24.087], [5.325, 2.064, 22.994], [8.837, 2.874, 16.95], [1.9, 2.122, 20.78], [7.078, 9.981, 24.099], [5.535, 9.997, 20.355], [1.825, 2.063, 22.987], [7.962, 3.298, 18.852], [1.83, 8.689, 24.464], [8.825, 3.44, 24.459], [0.071, 3.469, 22.502], [5.156, 1.205, 19.326], [7.122, 8.705, 20.386], [0.189, 8.814, 20.249], [8.829, 3.123, 20.65], [7.074, 3.472, 22.508], [7.076, 0.949, 22.709], [8.828, 8.69, 24.472], [1.044, 2.452, 17.945], [2.381, 2.477, 12.988], [7.074, 4.729, 24.092], [0.142, 4.14, 17.173], [3.619, 8.914, 20.352], [9.055, 6.846, 20.906], [8.831, 0.632, 24.52], [9.95, 4.877, 20.804], [0.301, 10.131, 18.571], [1.208, 3.72, 15.454], [5.338, 7.433, 20.803], [6.799, 1.695, 18.454], [3.585, 8.722, 22.513], [0.049, 1.279, 14.946], [8.828, 7.317, 23.001], [3.616, 2.47, 18.707], [2.945, 3.048, 16.643], [5.663, 2.885, 13.246], [1.89, 10.443, 13.626], [6.672, 4.745, 18.909], [9.881, 8.653, 16.942], [4.298, 0.662, 12.946], [8.574, 10.136, 15.901], [8.806, 7.14, 10.847], [3.567, 10.405, 18.756], [1.696, 5.083, 12.786], [9.213, 5.355, 13.562], [7.372, 4.249, 12.654], [3.621, 7.689, 18.695], [3.784, 8.875, 16.287], [7.578, 9.146, 14.141], [0.311, 3.475, 13.622], [3.875, 4.165, 12.897], [7.22, 5.172, 15.279]]}, "structure_after_r2SCAN": {"cell_angstrom": [10.5, 10.5, 30.0], "elements": "O O O O O Si O Si O O O O Si O Si O Si O Si O O O O Si O Si Si Si O Si O O O Si O Si Si O Si Si O O Si O O Si O Si O O O O O O O Si Si O O O O Si O O O O O O Si O O Si O Hf O O O O Hf Hf O O Hf O O Hf O O Hf O Hf O O O O O Hf O Hf O O O O O O O Hf O O O Hf Hf Hf O O Hf O Hf Hf O O O Hf Hf Hf O O O O O O Hf Hf Hf O O Hf O O O O O O Hf O Dy O O O Dy O O Ba O O O Dy O Ba Dy Dy Dy O", "tags": "0001011101010110011000000001011011100000001011011100110001011111101111011222212112112211212122221211222212212112211212122211112221121112111112121111111111111111111", "positions_angstrom": [[1.98, 3.914, 8.237], [7.871, 2.614, 8.355], [5.545, 5.747, 6.859], [5.417, 8.299, 10.783], [4.013, 0.08, 6.278], [2.683, 0.766, 12.591], [4.246, 6.42, 9.616], [8.603, 5.681, 14.917], [9.98, 6.447, 5.477], [8.596, 2.539, 13.632], [4.756, 4.007, 8.626], [6.545, 0.745, 11.627], [0.583, 4.335, 8.966], [7.432, 9.621, 9.756], [5.402, 6.962, 13.208], [0.914, 9.46, 9.216], [7.845, 2.907, 6.74], [2.137, 0.672, 11.053], [2.284, 10.207, 9.767], [8.814, 4.104, 6.218], [8.344, 1.584, 5.904], [6.611, 7.559, 8.536], [1.002, 4.284, 5.823], [5.262, 9.753, 6.895], [1.362, 9.98, 6.702], [8.335, 0.04, 6.426], [10.143, 5.045, 6.317], [1.222, -0.046, 14.969], [5.351, 8.254, 6.271], [5.498, 4.959, 15.499], [0.884, 8.978, 15.566], [2.798, 0.661, 8.53], [9.61, 5.283, 16.075], [5.762, 1.109, 13.007], [8.486, 7.282, 15.094], [9.176, 7.733, 6.115], [5.084, 4.227, 7.057], [10.095, 8.07, 7.412], [2.203, 3.553, 6.649], [0.196, 9.522, 7.767], [6.27, 3.27, 6.489], [4.989, 9.603, 8.482], [1.843, 5.487, 11.275], [9.394, 0.018, 7.682], [8.827, 1.225, 10.478], [4.473, 4.861, 9.984], [2.123, 1.965, 6.344], [3.788, 7.582, 10.753], [8.496, 9.479, 12.104], [5.429, 4.527, 11.232], [6.756, 10.362, 6.766], [8.835, 9.25, 5.498], [5.449, 8.198, 14.237], [6.892, 6.668, 12.643], [10.26, 2.956, 9.139], [2.582, 0.539, 6.931], [6.294, 7.138, 6.988], [2.138, 6.996, 10.904], [7.734, 7.048, 6.308], [4.594, 3.623, 15.505], [8.343, 3.853, 10.718], [7.879, 0.036, 11.05], [4.939, 5.596, 14.058], [4.079, 6.976, 12.28], [3.218, 9.025, 10.239], [10.331, 5.324, 7.92], [3.024, 4.44, 10.725], [0.522, 5.101, 10.386], [8.765, 2.669, 9.717], [9.458, 4.313, 18.696], [3.7, 4.014, 6.24], [6.054, 8.822, 9.433], [3.812, 4.826, 19.418], [1.736, 6.842, 22.794], [5.233, 0.159, 24.322], [-0.015, 0.472, 22.496], [5.232, 2.966, 24.26], [0.401, 7.1, 18.455], [8.736, 1.592, 22.79], [1.641, 0.537, 18.861], [2.424, 0.575, 15.887], [1.733, 0.159, 24.317], [3.203, 3.124, 20.253], [6.653, 0.537, 14.249], [5.237, 8.219, 24.268], [5.236, 6.843, 22.799], [6.829, 7.395, 18.485], [1.749, 9.533, 20.392], [3.486, 9.508, 23.894], [1.857, 7.053, 20.677], [-0.013, 9.51, 23.892], [5.144, 5.968, 16.686], [3.485, 0.473, 22.502], [8.736, 5.407, 24.32], [5.23, 5.405, 24.322], [6.989, 8.251, 22.317], [5.445, 5.94, 18.723], [-0.015, 5.725, 22.5], [8.512, 1.299, 15.216], [8.752, 9.151, 20.129], [1.734, 5.406, 24.315], [3.485, 5.726, 22.5], [1.732, 2.966, 24.255], [6.984, 5.727, 22.507], [1.831, 4.642, 17.404], [3.478, 2.996, 22.305], [-0.018, 4.255, 23.884], [4.949, 1.941, 20.644], [-0.015, 8.246, 22.314], [1.334, 4.382, 20.22], [2.017, 5.883, 18.939], [3.481, 4.256, 23.886], [5.234, 1.592, 22.793], [8.725, 2.526, 16.78], [1.81, 1.679, 20.576], [6.986, 9.509, 23.898], [5.421, 9.58, 20.152], [1.734, 1.591, 22.786], [7.845, 2.874, 18.682], [1.738, 8.217, 24.263], [8.734, 2.968, 24.258], [-0.02, 2.997, 22.301], [5.048, 0.779, 19.1], [7.017, 8.299, 20.201], [0.086, 8.362, 20.065], [8.742, 2.663, 20.454], [6.983, 3.0, 22.307], [6.985, 0.477, 22.508], [8.737, 8.218, 24.272], [0.908, 2.07, 17.787], [2.368, 2.294, 13.037], [6.983, 4.257, 23.891], [0.012, 3.768, 17.042], [3.513, 8.504, 20.17], [8.983, 6.417, 20.714], [8.74, 0.16, 24.319], [9.862, 4.414, 20.634], [0.188, 9.729, 18.385], [1.029, 3.364, 15.308], [5.257, 6.994, 20.616], [6.688, 1.275, 18.234], [3.494, 8.25, 22.312], [-0.052, 0.947, 14.713], [8.736, 6.845, 22.8], [3.512, 2.057, 18.483], [2.803, 2.701, 16.448], [5.613, 2.702, 13.112], [1.875, 10.187, 13.476], [6.538, 4.3, 18.727], [9.764, 8.348, 16.807], [4.272, 0.471, 12.819], [8.482, 9.871, 15.773], [8.776, 7.018, 10.859], [3.454, 9.977, 18.548], [1.673, 4.97, 12.776], [9.137, 5.188, 13.445], [7.298, 4.098, 12.599], [3.531, 7.264, 18.537], [3.582, 8.49, 16.172], [7.51, 8.898, 14.046], [0.22, 3.296, 13.446], [3.822, 3.981, 12.901], [7.114, 4.869, 15.105]]}, "notes_on_the_results": {"known_limit": "Where our DFT code holds a lanthanide's 4f shell in the core, it uses pslibrary's PAW files with an added f projector. That projector was set by agreement with VASP, so a repeat in VASP isn't wholly independent. "}, "run_times": ["melt and quench of 2 cells with the learned potential PET-MAD, 64 runs (163 atoms): 2,041 to 4,757 s each on 4 vCPUs (AMD EPYC, Intel Xeon).", "r²SCAN relaxation in our DFT code, 128 runs (163 atoms): 119 to 1,450 s each on 16 vCPUs (AMD EPYC, Intel Xeon).", "HSE06 single point in our DFT code, 4 runs (163 atoms): 458 to 1,595 s each on 16 vCPUs (AMD EPYC, Intel Xeon)."]}